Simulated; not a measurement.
{"formula": "CsLiTlI3", "space_group": "Cmcm", "property": "Bader charges", "method": {"name": "r²SCAN+rVV10, with Bader's analysis of the density", "program": "our DFT code", "known_error": "In our tests on over 100 crystals, our DFT code's and VASP's mean charges of an element differed by 0.01 e in the median, and by about 0.3 e at most, in perchlorates, where our DFT code's match a calculation with all the electrons."}, "notes": ["A Bader charge is not an oxidation state: in a salt it's usually smaller, and in an alloy it also counts how the atoms share the space.", "Our own script averages the atoms' charges, and gives any maximum of the density on a bond between two like atoms of a non-metal or metalloid to those atoms.", "The values leave out spin–orbit coupling.", "The remaining notes are on the crystal's structure and ground state.", "Without spin–orbit coupling, the gap in r²SCAN+rVV10 of a halide of Tl or Pb is typically about 10% too narrow.", "With spin–orbit coupling a gap in r²SCAN+rVV10 is usually too narrow, so it needn't be nearer the real one than the gap without."], "structure": {"cell": {"a": 4.832, "b": 16.163, "c": 13.021}, "sites": [["Cs", "4c", 0, 0.2627, 0.25], ["Li", "4c", 0, 0.5459, 0.25], ["Tl", "4a", 0, 0, 0], ["I", "4c", 0, 0.9476, 0.25], ["I", "8f", 0, 0.358, 0.5752]], "relaxed_in": "r²SCAN+rVV10", "starting_structure": "a calculated one from the Alexandria database"}, "values": {"mean_charges_e": {"Cs": 0.82, "Li": 0.89, "Tl": 0.57, "I": -0.76}, "mean_basin_volumes_Å3": {"Cs": 41.9, "Li": 4.3, "Tl": 32.8, "I": 57.9}}, "ground_state": {"method": "r²SCAN+rVV10", "program": "our DFT code", "energy_above_hull_meV_per_atom": 27, "magnetic_order": "none"}, "run_times": {"this_property": ["Our DFT code, r²SCAN+rVV10 single point with Bader charges (12 atoms, 96 k-points): 48 s on 4 vCPUs (Intel Xeon)."]}}